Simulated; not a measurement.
{"formula": "WTe2", "space_group": "P6_3/mmc", "property": "Raman spectrum", "method": {"name": "harmonic modes at Γ, from force constants by displacements in r²SCAN+rVV10, and Born charges and Raman tensors by perturbation theory in r²SCAN, with Placzek's formula for a powder's areas at 532 nm and 300 K, off resonance", "program": "The DFT code, with our own scripts for the modes, their symmetries and their areas", "known_error": "In our tests on 40 insulators, half of 110 measured Raman lines were met within 1.4%, and nine in ten within 7%; the line of largest area was the one that is measured strongest in 8 of 10 crystals (whose spectra we took from memory), and no efficiency was set against a measured one."}, "notes": ["Strongest means of largest area. Widths aren't calculated, and a narrow line may stand taller.", "Only a few kinds of bond are examined in naming a mode's motion, so it may also stretch others.", "The values leave out spin–orbit coupling.", "The remaining notes are on the crystal's structure and ground state.", "A real form can lie above another if it is made at high pressure or temperature. DFT can also misrank two forms, as r²SCAN puts rutile above anatase, and hcp Co above bcc.", "Without spin–orbit coupling, a narrow gap in r²SCAN+rVV10 of a compound of Sb, Te, Hg or Tl can be too wide as well as too narrow.", "With spin–orbit coupling a gap in r²SCAN+rVV10 is usually too narrow, so it needn't be nearer the real one than the gap without."], "caution": "Some of these results are doubtful; see the notes after them.", "values": {"lines_allowed_by_symmetry": 4, "strongest_line_cm-1": 184, "strongest_line_percent_of_area": 93, "strongest_line_efficiency_1e-9_per_cm_per_sr": 6300, "total_efficiency_1e-9_per_cm_per_sr": 6800, "lines": [{"frequency_cm-1": 22, "symmetry": "E2g", "area_percent_of_strongest": null, "kinetic_energy_and_motion": "Te 58%, W 42%"}, {"frequency_cm-1": 125, "symmetry": "E1g", "area_percent_of_strongest": 2, "kinetic_energy_and_motion": "Te 100%"}, {"frequency_cm-1": 184, "symmetry": "A1g", "area_percent_of_strongest": 100, "kinetic_energy_and_motion": "Te 100%"}, {"frequency_cm-1": 199, "symmetry": "E2g", "area_percent_of_strongest": 6, "kinetic_energy_and_motion": "W 58%, Te 42%; stretches W–Te"}], "optical_modes_by_where_symmetry_allows_them": {"Raman": "A1g + E1g + 2E2g", "infrared": "A2u + E1u", "neither Raman nor infrared": "2B1g + B2u + E2u"}, "mean_electronic_permittivity": 14.43}, "structure": {"cell": {"a": 3.539, "c": 14.212}, "sites": [["W", "2c", "1/3", "2/3", 0.25], ["Te", "4f", "1/3", "2/3", 0.6234]], "relaxed_in": "r²SCAN+rVV10", "starting_structure": "a calculated one from the Materials Project"}, "ground_state": {"method": "r²SCAN+rVV10", "program": "dft", "energy_above_hull_meV_per_atom": 30, "magnetic_order": "none"}, "notes_on_the_results": {"notes": ["Its lines under 50 cm⁻¹ aren't counted among the strongest, in the shares or in the efficiencies. They lie close to the laser's own line, and their areas go nearly as the inverse square of an unsure frequency. As calculated, and in percent of the strongest line above 50 cm⁻¹, the area is 10 at 22 cm⁻¹.", "In the vibration at 184 cm⁻¹, with the largest move of an atom taken as 0.1 Å, the first-order changes of length include +0.07 Å for W–Te (2.72 Å long).", "With a least direct gap of only 1.08 eV in r²SCAN+rVV10, the Raman strengths are rough, and in our test a gap of 1.2 eV gave ZnO the wrong strongest line. They grow fast as a gap narrows, so any error in the gap shows in them, and a laser of 2.33 eV that is near the real gap, or above it, gives other strengths, by resonance.", "A separate calculation of its harmonic spectrum, by frozen waves, found no imaginary mode at its own wavevectors.", "The remaining notes are on the crystal's structure and ground state.", "The crystal lies 30 meV per atom above another structure of this formula, one from the Materials Project in space group Pmn2_1."]}, "run_times": {"this_property": ["r²SCAN+rVV10 finite-difference Γ-point phonons with their ground state (6 atoms, 243 k-points): 33 s on 16 vCPUs (AMD EPYC).", "r²SCAN DFPT permittivity and Born charges with their ground state (6 atoms, 243 k-points, further k-points of its own for the field's response): 17 s on 16 vCPUs (AMD EPYC).", "r²SCAN DFPT Raman tensors and χ⁽²⁾ with their ground state (6 atoms, 98 k-points, 432-point k-mesh for the density and further k-points of its own for the field's response): 2.2 min on 16 vCPUs (AMD EPYC).", "Together these used 48 vCPU-minutes."]}}